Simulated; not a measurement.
{"formula": "Ce2Tc2Si2C", "space_group": "C2/m", "property": "electric field gradients and quadrupole couplings", "method": {"name": "r²SCAN", "program": "dft", "known_error": "In our tests on 74 crystals, none a known magnet or with a U, 83 quadrupole couplings lay typically 10% from the measured ones, but small ones can be far off, and in four salts with nearly degenerate d orbitals Fe's Mössbauer splittings were mostly 1.6 to 3 times too large."}, "notes": ["The gradients are for atoms at rest. Vzz is the tensor's principal value of largest size. A coupling is the size of eQVzz/h, for the isotope's tabulated quadrupole moment Q (Stone, IAEA, INDC(NDS)-0833, 2021).", "Spin–orbit coupling is left out, which can move the gradients at and beside Ce. In our tests it moved some heavy elements' by next to nothing, and Bi's in Bi₂Se₃ by over half.", "The gradients are those of the magnetic state, whose order, uneven filling of the orbitals or slight distortion can give a site a gradient or an asymmetry that the structure's symmetry forbids. Where it makes a site's atoms differ, the largest is given. An NQR line leaves out the hyperfine field of that order, which would split it.", "The remaining notes are on the crystal's structure and ground state.", "r²SCAN leaves the 4f electron of trivalent Ce at the Fermi level, which can make an insulator a metal. A partly filled 4f shell has several states in r²SCAN, and a calculation can end in one that is up to 0.1 eV per atom above the lowest.", "r²SCAN can give a metal moments that are too large, or that the real one lacks, and can choose the wrong order."], "caution": "Some of these results are doubtful; see the notes after them.", "values": {"sites": {"Ce": {"Vzz_1e21_V_per_m2": null}, "Tc": {"Vzz_1e21_V_per_m2": -2.32, "asymmetry": 0.27, "Vzz_axis": "along a", "isotope": "99Tc", "quadrupole_coupling_size_MHz": 7.22, "highest_NQR_line_MHz": 1.2}, "Si": {"Vzz_1e21_V_per_m2": 4.02, "asymmetry": 0.64}, "C": {"Vzz_1e21_V_per_m2": -3.08, "asymmetry": 0.39}}}, "structure": {"cell": {"a": 11.247, "b": 4.168, "c": 7.177, "beta": 130.04}, "sites": [["Ce", "4i", 0.4365, 0, 0.7046], ["Tc", "4i", 0.2028, 0, 0.0936], ["Si", "4i", 0.1598, 0, 0.7151], ["C", "2a", 0, 0, 0]], "relaxed_in": "r²SCAN", "starting_structure": "a calculated one, made by putting other elements into a structure from the Materials Project or the Crystallography Open Database and relaxing it with the learned potential PET-OMat"}, "ground_state": {"method": "r²SCAN", "program": "dft", "energy_above_hull_meV_per_atom": 0, "magnetic_order": "antiferromagnetic", "kind_of_order_is_decided_in_this_method": false}, "notes_on_the_results": {"notes": ["In 10²¹ V/m², Vzz comes out as −3.41 (asymmetry 0.17) at Ce. That isn't given as a value, since the f shell may be partly filled, and this calculation can't be relied on for which of its orbitals are filled.", "By Löwdin's projections, Tc's d orbitals hold 6.17 electrons, and dxy + dx²−y² − (dxz + dyz)/2 − dz² is +0.24, with z along the axis of Vzz. These counts move charge from anions to cations, so they compare only between sites with like neighbours, and to about 0.03 electron. A positive imbalance makes Vzz more positive, but uneven p orbitals, which aren't counted, often outweigh it.", "At Si and C, a coarser mesh of k-points may change the gradient by up to a quarter, or by 0.04 × 10²¹ V/m² where it is small.", "The remaining notes are on the crystal's structure and ground state.", "The magnetic order is undecided, since the lowest states are too close to rank with confidence."]}, "run_times": {"this_property": ["r²SCAN single point with electric field gradients, 2 runs (14 atoms, spin-polarised): 2.2 min (384 k-points) and 3.7 min (810 k-points) on 16 vCPUs (Intel Xeon).", "r²SCAN single point (14 atoms, 384 k-points, spin-polarised): 2.3 min on 16 vCPUs (Intel Xeon).", "Together these used 2.2 vCPU-hours."]}}